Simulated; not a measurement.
{"formula": "Na3ReBr8", "space_group": "C222", "property": "relaxed structure and formation energy", "method": {"name": "r²SCAN+rVV10", "program": "dft"}, "notes": ["The values with spin–orbit coupling rest on a further run, with no atom moved and the spins started along c. All the others leave it out.", "The hull is built from a list of measured and predicted phases of these elements, in the same method. Most of those were relaxed by a learned potential and then loosely by DFT, which in a few left the potential's cell as it was.", "In our tests the cohesive energies of 22 transition metals missed by 0.4 eV per atom on average, and a compound carries its elements' errors in proportion.", "The states at the Fermi level are averaged over about 0.1 eV.", "A label such as Na1 counts that element's sites, in the structure's order.", "The formation energy is relative to bcc Na, hcp Re and solid Br₂.", "Our list of phases has no other structure of this formula, so none was compared.", "Without a U, r²SCAN+rVV10 can turn an insulating oxide or halide with moments into a metal.", "The magnetic orders were compared without spin–orbit coupling, which is strong on Re, and can change which is lowest.", "r²SCAN+rVV10 can give a metal moments that are too large, or that the real one lacks, and can choose the wrong order."], "values": {"formation_energy_eV_per_atom": -0.998, "energy_above_hull_meV_per_atom": 80, "cohesive_energy_eV_per_atom": 2.94, "band_gap_eV": 0.0, "states_at_fermi_level_per_eV_per_atom": 0.37, "unenhanced_sommerfeld_coefficient_mJ_per_K2_per_mol_of_atoms": 0.86, "density_g_per_cm3": 4.18, "volume_Å3_per_atom": 29.59, "magnetic_order": "ferromagnetic", "kind_of_order_is_decided_in_this_method": true, "net_moment_μB_per_formula_unit": 2.0, "formation_energy_with_spin_orbit_eV_per_atom": -0.994, "band_gap_with_spin_orbit_eV": 0.0, "states_at_fermi_level_with_spin_orbit_per_eV_per_atom": 0.37, "dimensions_of_bonding": 3, "is_polar": false, "nearest_neighbours_Å": {"Re–Br": 2.5, "Na–Br": 2.79}, "neighbours": {"Na1": "6 Br (2 at 2.87 and 4 at 3.11 Å) [NaBr₆ octahedron, angles 70 to 110°]", "Na2": "6 Br (2 at 2.79 and 4 at 2.89 Å) [NaBr₆ octahedron, angles 77 to 100°]", "Re": "6 Br (2 at 2.50 and 4 at 2.51 Å) [ReBr₆ octahedron]", "Br1": "3 Na (2 at 2.79 and 1 at 2.87 Å)", "Br2": "1 Re at 2.50 Å and 2 Na at 2.89 Å", "Br3": "1 Re at 2.51 Å and 2 Na at 2.89 and 3.11 Å"}, "shortest_distances_of_other_pairs_Å": {"Na–Na": 3.96}, "lowest_mixture_of_other_formulas": [{"formula": "NaBr", "space_group": "Fm-3m", "share_of_atoms": 0.5, "formation_energy_eV_per_atom": -1.8, "structure_is_from": "the Materials Project"}, {"formula": "ReBr5", "space_group": "P-1", "share_of_atoms": 0.5, "formation_energy_eV_per_atom": -0.356, "structure_is_from": "OQMD"}], "energy_above_that_mixture_meV_per_atom": 80}, "structure": {"cell": {"a": 7.322, "b": 11.208, "c": 8.655}, "sites": [["Na", "2a", 0, 0, 0], ["Na", "4k", 0.25, 0.25, 0.7564], ["Re", "2d", 0, 0, 0.5], ["Br", "4g", 0, 0.2558, 0], ["Br", "4h", 0, 0.2231, 0.5], ["Br", "8l", 0.2425, -0.005, 0.7051]], "relaxed_in": "r²SCAN+rVV10", "before_relaxation": {"source": "a calculated one from the Alexandria database", "space_group": "C222", "cell": {"a": 7.688, "b": 12.01, "c": 8.822}, "sites": [["Na", "2a", 0, 0, 0], ["Na", "4k", 0.25, 0.25, 0.762], ["Re", "2d", 0, 0, 0.5], ["Br", "4g", 0, 0.2382, 0], ["Br", "4h", 0, 0.2092, 0.5], ["Br", "8l", 0.2327, 0.0012, 0.7013]]}}, "notes_on_the_results": {"notes": ["DFT reaches this structure both by itself and after a learned potential has taken the relaxation's first steps. No distortion of lower symmetry was looked for, except any that an order of spins or orbitals brings, so the crystal may be unstable against one.", "Through its 6 Br, Na1 shares edges with 4 Na and 2 Re. Through its 6 Br, Na2 shares edges with 2 Na and 2 Re, and corners with 4 Na (Na–Br–Na 168 to 177°). Through its 6 Br, Re shares edges with 6 Na.", "Its Fermi level lies about 0.4 eV below a gap of about 1.0 eV, with 1 hole between them for every 12 atoms."], "on_the_method": {"known_error": "On compounds with a large volume per atom in our tests, it missed measured formation enthalpies by 0.06 eV per atom and volumes by 1.7% on average. Its competing phases and elements may have used any of our builds. Put on one zero, their energies agreed within 0.13 meV per atom in nine of ten, but about one magnetic run in fifty ended in another state."}}, "run_times": {"relaxation_and_ground_state": ["The learned potential PET-MAD, first guess at the structure, which DFT may not use (12 atoms): 11 s on 4 vCPUs (Intel Xeon).", "r²SCAN+rVV10 single point, 3 runs (12 atoms): from 25 s (96 k-points, light settings) to 51 s (36 k-points, spin-polarised) on 4 vCPUs (Intel Xeon), summing to 1.9 min.", "r²SCAN+rVV10 single point, 15 runs (spin-polarised): from 9 s (24 atoms, 48 k-points, light settings) to 2.7 min (48 atoms, 60 k-points) on 16 vCPUs, summing to 7.9 min.", "r²SCAN+rVV10 relaxation, 5 runs (spin-polarised): from 15 s (12 atoms, 48 k-points, 4 steps) to 2.3 min (48 atoms, 32 k-points, 4 steps) on 16 vCPUs (Intel Xeon), summing to 4.2 min.", "r²SCAN+rVV10 single point with band energies, 2 runs (12 atoms, 240 k-points, spin-polarised): 36 s (bands at 16 k-points) and 41 s (bands at 127 k-points) on 16 vCPUs (Intel Xeon).", "r²SCAN+rVV10 single point with density of states (12 atoms, 64 k-points, 512-point k-mesh for the density of states, spin-polarised): 35 s on 16 vCPUs (Intel Xeon).", "r²SCAN+rVV10+SOC single point with density of states (12 atoms, 64 k-points, 512-point k-mesh for the density of states): 46 s on 16 vCPUs (Intel Xeon).", "Together these used 4.1 vCPU-hours."]}}